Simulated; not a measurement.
{"material": "Ta on CdS(10-10)", "family": "semiconductors under one contact", "design": {"semiconductor": "CdS", "face": "(10-10)", "contact": "Ta"}, "name": "Ta on CdS(10-10)", "semiconductor": "CdS", "semiconductor_face": "(10-10)", "contact": "Ta", "contact_structure": "bcc", "contact_space_group": "Im-3m", "spin": "none, so any magnetic order is left out", "terminating_element": null, "segregated_element": null, "method": "Periodic cells of alternating semiconductor and contact, each with two interfaces and its own orientation of the contact, which takes the strain. The learned potential PET-MAD chose each cell's endings and arrangement. Our DFT code then relaxed all but the semiconductor's middle in r²SCAN (PAW, 480 eV). A barrier joins r²SCAN's Fermi level to the bulk's HSE06 band edges through the electrostatic potential in that middle, with spin–orbit coupling in the valence edge. It and the interface energy are means of the cell's two interfaces. The interface energy is against the bulk semiconductor and the strained contact, whose strain energy is the learned potential's, at the chemical potentials given, which are in the middle of any range that is left free, and against the pure element for any added atoms. That with no reservoir has each cell at the potentials that favour it least, of those that the two crystals allow. A relaxation has settled once its forces are under 0.12 eV/Å and the next step promises under 0.03 eV, or once they are under 0.35 eV/Å and two steps have gained under 0.03 eV.", "check_against_measurements": {"summary": "The calculated electron barriers were compared with 84 published values, for cleanly laid metals and a few silicides on 16 semiconductors, and their difference between two semiconductors under one contact was 0.42 eV off (root mean square), or 0.38 eV without two partly finished cases. Diamond, SiC, GaN and ZnO were then set aside, as their barriers had been 0.6 to 1.2 eV off in separate checks of changing the contact, and on the other eleven it was 0.30 eV off, against 0.58 eV for predicting none, with barriers that were 0.16 eV too low on average, and nearly 0.4 eV on ZnS, ZnTe and CdTe. The difference between two contacts on one III–V crystal was worse than predicting none, and so was that between two nitrides or other such compounds on Si or Ge. On Ge, counting a later comparison, six of the seven contacts that were calculated under 0.35 eV measure 0.49 to 0.60. The ordered alloys, InAs, GaSb, AlSb, AlP, BP, BAs, BeTe, CdSe, the polar faces of CdS, compound contacts on any of these but Si and Ge, hole barriers, interface energies and the effect of changing the face are unchecked.", "properties": {"electron barrier": {"bar": "missed, with an error in a change of 0.42 eV, against a bar of 0.40 and 1.50 for predicting no change, once two partly finished cases are counted", "least_change_taken_as_resolved": "0.45 eV"}}, "failed": {"a barrier's change between two contacts on one III–V crystal": "an error in a change of 0.22 eV, against a bar of 0.40 and 0.17 for predicting no change", "a barrier's change between two nitrides or other such compounds on Si or Ge": "an error in a change of 0.36 eV, against a bar of 0.40 and 0.26 for predicting no change"}}, "notes": ["every interface is clean and at 0 K; the search lets the outer 3 to 4 Å of each crystal mix, which for a reactive metal can take up most or all of the contact, as that may be only 11 Å thick", "the search is short and can miss the lowest arrangement, and the barriers have no image lowering or band bending", "the k-mesh is shifted to leave out the zone's centre, so states at a band's very edge aren't sampled; a negative barrier means that the Fermi level lies in the band, and its size is rough", "VASP supplied the band edges' small steps from the k-mesh to the true extrema, and the spin–orbit shift"], "caution": "Some of these results are doubtful; see the notes after them.", "electron_barrier_eV": 0.06, "hole_barrier_eV": 2.11, "hse06_band_gap_eV": 2.16, "interface_energy_J_per_m2": -0.25, "interface_energy_with_no_reservoir_J_per_m2": 0.42, "values_are": "means over the cells", "cells_without_a_result": 0, "barrier_standard_error_eV": 0.12, "barrier_standard_error_is": "from the difference between a cell's two interfaces", "chemical_potentials_against_the_elements_eV": {"Cd": -0.81, "S": -0.81, "Ta": 0.0}, "cells": [{"contact_face": "(100)", "contact_strains_percent": [2.5, -5.4], "area_angstrom2": 84.8, "formula": "Cd37S45Ta64", "electron_barrier_eV": 0.29, "hole_barrier_eV": 1.87, "interface_energy_J_per_m2": -0.27, "rough_electron_barriers_at_the_semiconductors_upper_and_lower_faces_from_the_field_in_its_middle_eV": [0.17, 0.41], "k_mesh": [4, 2, 1], "largest_force_eV_per_angstrom": 0.062, "relaxation_settled": true, "thickest_mixed_layer_angstrom": 0.0, "contact_atoms": 64, "contact_atoms_over_3.6_angstrom_from_the_semiconductors": 36, "structure_from_the_learned_potential": {"lattice_angstrom": [[0.0, 6.778, 0.0], [-12.511, 0.0, 0.0], [-0.474, -0.901, 37.7]], "species": ["Ta", "Ta", "Ta", "Ta", "Ta", "Ta", "Ta", "Ta", "Ta", "Ta", "Ta", "Ta", "Ta", "Ta", "Ta", "Ta", "S", "S", "S", "S", "S", "S", "S", "Cd", "Cd", "Cd", "Cd", "S", "S", "Cd", "Cd", "S", "Cd", "S", "Cd", "S", "Cd", "S", "Cd", "S", "Cd", "S", "Cd", "S", "Cd", "S", "Cd", "S", "Cd", "S", "Cd", "S", "Cd", "S", "Cd", "S", "Cd", "S", "Cd", "S", "Cd", "S", "Cd", "S", "Cd", "S", "Cd", "S", "Cd", "S", "Cd", "S", "Cd", "S", "Cd", "S", "Cd", "S", "Cd", "S", "Cd", "Cd", "Cd", "S", "S", "S", "Cd", "Cd", "Cd", "Cd", "S", "S", "S", "S", "S", "S", "S", "S", "Ta", "Ta", "Ta", "Ta", "Ta", "Ta", "Ta", "Ta", "Ta", "Ta", "Ta", "Ta", "Ta", "Ta", "Ta", "Ta", "Ta", "Ta", "Ta", "Ta", "Ta", "Ta", "Ta", "Ta", "Ta", "Ta", "Ta", "Ta", "Ta", "Ta", "Ta", "Ta", "Ta", "Ta", "Ta", "Ta", "Ta", "Ta", "Ta", "Ta", "Ta", "Ta", "Ta", "Ta", "Ta", "Ta", "Ta", "Ta"], "cartesian_positions_angstrom": [[-2.089, 2.88, -14.309], [-2.09, 6.315, -14.305], [-11.498, 2.896, -14.254], [-5.187, 2.896, -14.255], [-11.5, 6.301, -14.238], [-8.341, 2.891, -14.19], [-5.186, 6.304, -14.238], [-8.342, 6.308, -14.167], [-3.537, 4.62, -12.65], [-0.643, 4.618, -12.648], [-9.966, 4.627, -12.513], [-6.721, 4.629, -12.514], [-0.619, 1.189, -12.528], [-3.552, 1.19, -12.523], [-9.966, 1.187, -12.433], [-6.718, 1.188, -12.432], [-5.051, 2.96, -11.597], [-11.634, 2.958, -11.597], [-8.342, 2.949, -11.517], [-11.636, 6.246, -11.516], [-5.047, 6.25, -11.515], [-8.342, 6.273, -11.464], [-2.084, 1.236, -10.47], [-2.088, 3.933, -10.178], [-10.235, 2.13, -9.422], [-6.44, 2.131, -9.421], [-2.084, 0.129, -8.046], [-6.278, 4.194, -7.892], [-10.405, 4.194, -7.892], [-10.42, 6.716, -7.85], [-6.26, 6.716, -7.853], [-2.085, 4.344, -7.721], [-8.342, 3.383, -6.581], [-8.34, 0.796, -6.57], [-4.202, 3.392, -6.615], [-4.13, 0.827, -6.667], [-12.482, 3.392, -6.615], [-12.552, 0.827, -6.666], [-4.17, 0.003, -4.214], [-4.17, 4.226, -4.214], [-12.511, 0.003, -4.214], [-12.511, 4.226, -4.214], [-8.341, 0.003, -4.214], [-8.341, 4.226, -4.214], [-6.256, 3.392, -3.01], [-6.256, 0.837, -3.01], [-2.085, 3.392, -3.01], [-2.085, 0.837, -3.01], [-10.426, 3.392, -3.01], [-10.426, 0.837, -3.01], [-2.085, 0.003, -0.602], [-2.085, 4.226, -0.602], [-10.426, 0.003, -0.602], [-10.426, 4.226, -0.602], [-6.256, 0.003, -0.602], [-6.256, 4.226, -0.602], [-4.17, 3.392, 0.602], [-4.17, 0.837, 0.602], [-12.511, 3.392, 0.602], [-12.511, 0.837, 0.602], [-8.341, 3.392, 0.602], [-8.341, 0.837, 0.602], [-12.511, 0.003, 3.01], [-12.511, 4.226, 3.01], [-8.341, 0.003, 3.01], [-8.341, 4.226, 3.01], [-4.17, 0.003, 3.01], [-4.17, 4.226, 3.01], [-2.085, 3.392, 4.214], [-2.085, 0.837, 4.214], [-10.426, 3.392, 4.214], [-10.426, 0.837, 4.214], [-6.256, 3.392, 4.214], [-6.256, 0.837, 4.214], [-10.425, -0.012, 6.548], [-10.421, 4.202, 6.67], [-6.233, 0.06, 6.659], [-6.247, 4.253, 6.567], [-2.113, 0.059, 6.658], [-2.083, 4.25, 6.568], [-8.306, 3.373, 7.849], [-12.528, 3.373, 7.852], [-4.165, 3.419, 7.83], [-4.171, 0.89, 7.96], [-8.419, 0.826, 8.008], [-12.427, 0.825, 8.013], [-4.192, 5.523, 9.693], [-10.429, 0.422, 9.694], [-1.047, 5.069, 9.815], [-7.374, 5.094, 9.828], [-10.384, 5.32, 11.385], [-10.387, 2.187, 11.435], [-7.358, 0.296, 12.301], [-0.909, 0.293, 12.303], [-4.134, 0.291, 12.289], [-4.134, 3.678, 12.338], [-0.92, 3.686, 12.376], [-7.344, 3.688, 12.376], [-11.869, 1.991, 13.339], [-8.909, 1.992, 13.341], [-11.862, 5.391, 13.343], [-8.914, 5.394, 13.348], [-2.522, 1.979, 13.315], [-2.525, 5.383, 13.314], [-5.743, 1.98, 13.316], [-5.74, 5.385, 13.316], [-4.133, 0.297, 15.013], [-0.974, 0.295, 15.046], [-7.287, 0.297, 15.049], [-10.384, 0.302, 15.075], [-4.133, 3.682, 15.028], [-0.974, 3.686, 15.063], [-10.384, 3.687, 15.087], [-7.288, 3.686, 15.066], [-2.568, 5.384, 16.658], [-11.951, 5.383, 16.73], [-8.81, 5.383, 16.736], [-5.698, 5.385, 16.664], [-2.567, 1.99, 16.658], [-11.952, 1.993, 16.73], [-8.81, 1.993, 16.737], [-5.699, 1.99, 16.664], [-4.137, 3.688, 18.372], [-1.002, 3.689, 18.399], [-10.371, 3.69, 18.452], [-7.252, 3.689, 18.421], [-4.138, 0.302, 18.369], [-1.001, 0.302, 18.396], [-10.371, 0.302, 18.452], [-7.253, 0.302, 18.422], [-5.702, 1.999, 20.095], [-2.57, 1.996, 20.052], [-11.93, 1.999, 20.112], [-8.81, 2.0, 20.147], [-5.702, 5.386, 20.091], [-2.57, 5.388, 20.049], [-11.931, 5.386, 20.109], [-8.809, 5.386, 20.143], [-7.259, 0.305, 21.854], [-4.15, 0.306, 21.757], [-0.98, 0.306, 21.761], [-10.371, 0.305, 21.86], [-7.26, 3.698, 21.861], [-4.143, 3.694, 21.759], [-0.987, 3.693, 21.761], [-10.37, 3.699, 21.866]]}, "structure_relaxed_in_r2scan": {"lattice_angstrom": [[0.0, 6.778, 0.0], [-12.511, 0.0, 0.0], [-0.483, -0.921, 37.791]], "species": ["Ta", "Ta", "Ta", "Ta", "Ta", "Ta", "Ta", "Ta", "Ta", "Ta", "Ta", "Ta", "Ta", "Ta", "Ta", "Ta", "S", "S", "S", "S", "S", "S", "S", "Cd", "Cd", "Cd", "Cd", "S", "S", "Cd", "Cd", "S", "Cd", "S", "Cd", "S", "Cd", "S", "Cd", "S", "Cd", "S", "Cd", "S", "Cd", "S", "Cd", "S", "Cd", "S", "Cd", "S", "Cd", "S", "Cd", "S", "Cd", "S", "Cd", "S", "Cd", "S", "Cd", "S", "Cd", "S", "Cd", "S", "Cd", "S", "Cd", "S", "Cd", "S", "Cd", "S", "Cd", "S", "Cd", "S", "Cd", "Cd", "Cd", "S", "S", "S", "Cd", "Cd", "Cd", "Cd", "S", "S", "S", "S", "S", "S", "S", "S", "Ta", "Ta", "Ta", "Ta", "Ta", "Ta", "Ta", "Ta", "Ta", "Ta", "Ta", "Ta", "Ta", "Ta", "Ta", "Ta", "Ta", "Ta", "Ta", "Ta", "Ta", "Ta", "Ta", "Ta", "Ta", "Ta", "Ta", "Ta", "Ta", "Ta", "Ta", "Ta", "Ta", "Ta", "Ta", "Ta", "Ta", "Ta", "Ta", "Ta", "Ta", "Ta", "Ta", "Ta", "Ta", "Ta", "Ta", "Ta"], "cartesian_positions_angstrom": [[-2.09, 2.883, -14.371], [-2.09, 6.308, -14.38], [-11.507, 2.901, -14.299], [-5.178, 2.9, -14.308], [-11.505, 6.307, -14.298], [-8.339, 2.903, -14.237], [-5.182, 6.308, -14.305], [-8.34, 6.308, -14.231], [-3.524, 4.62, -12.712], [-0.65, 4.619, -12.714], [-9.948, 4.624, -12.578], [-6.728, 4.624, -12.577], [-0.643, 1.186, -12.592], [-3.538, 1.186, -12.598], [-9.956, 1.198, -12.486], [-6.724, 1.198, -12.486], [-5.036, 2.956, -11.607], [-11.648, 2.956, -11.607], [-8.34, 2.948, -11.535], [-11.632, 6.257, -11.556], [-5.052, 6.258, -11.554], [-8.34, 6.291, -11.51], [-2.09, 1.264, -10.478], [-2.087, 3.992, -10.199], [-10.169, 2.07, -9.428], [-6.509, 2.076, -9.426], [-2.087, 0.14, -8.062], [-6.278, 4.18, -7.892], [-10.404, 4.178, -7.895], [-10.423, 6.687, -7.815], [-6.26, 6.69, -7.818], [-2.085, 4.352, -7.715], [-8.342, 3.387, -6.582], [-8.342, 0.812, -6.552], [-4.198, 3.394, -6.622], [-4.132, 0.834, -6.656], [-12.484, 3.393, -6.622], [-12.55, 0.834, -6.657], [-4.17, 0.003, -4.214], [-4.17, 4.226, -4.214], [-12.511, 0.003, -4.214], [-12.511, 4.226, -4.214], [-8.341, 0.003, -4.214], [-8.341, 4.226, -4.214], [-6.256, 3.392, -3.01], [-6.256, 0.837, -3.01], [-2.085, 3.392, -3.01], [-2.085, 0.837, -3.01], [-10.426, 3.392, -3.01], [-10.426, 0.837, -3.01], [-2.085, 0.003, -0.602], [-2.085, 4.226, -0.602], [-10.426, 0.003, -0.602], [-10.426, 4.226, -0.602], [-6.256, 0.003, -0.602], [-6.256, 4.226, -0.602], [-4.17, 3.392, 0.602], [-4.17, 0.837, 0.602], [-12.511, 3.392, 0.602], [-12.511, 0.837, 0.602], [-8.341, 3.392, 0.602], [-8.341, 0.837, 0.602], [-12.511, 0.003, 3.01], [-12.511, 4.226, 3.01], [-8.341, 0.003, 3.01], [-8.341, 4.226, 3.01], [-4.17, 0.003, 3.01], [-4.17, 4.226, 3.01], [-2.085, 3.392, 4.214], [-2.085, 0.837, 4.214], [-10.426, 3.392, 4.214], [-10.426, 0.837, 4.214], [-6.256, 3.392, 4.214], [-6.256, 0.837, 4.214], [-10.421, 0.011, 6.561], [-10.423, 4.232, 6.648], [-6.249, 0.089, 6.673], [-6.264, 4.287, 6.549], [-2.09, 0.087, 6.675], [-2.067, 4.287, 6.548], [-8.334, 3.409, 7.889], [-12.507, 3.416, 7.899], [-4.166, 3.467, 7.757], [-4.169, 0.939, 7.932], [-8.418, 0.851, 7.995], [-12.425, 0.854, 7.994], [-4.202, 5.589, 9.69], [-10.439, 0.377, 9.704], [-1.223, 5.025, 9.832], [-7.198, 5.074, 9.829], [-10.389, 5.269, 11.362], [-10.387, 2.183, 11.414], [-7.368, 0.284, 12.278], [-0.896, 0.284, 12.282], [-4.133, 0.283, 12.269], [-4.133, 3.664, 12.311], [-0.904, 3.664, 12.358], [-7.358, 3.665, 12.354], [-11.842, 1.975, 13.363], [-8.928, 1.973, 13.364], [-11.838, 5.382, 13.369], [-8.935, 5.383, 13.369], [-2.526, 1.969, 13.341], [-2.533, 5.366, 13.319], [-5.742, 1.968, 13.338], [-5.735, 5.367, 13.317], [-4.137, 0.286, 15.018], [-0.976, 0.287, 15.059], [-7.29, 0.287, 15.066], [-10.383, 0.29, 15.112], [-4.137, 3.674, 15.023], [-0.975, 3.678, 15.073], [-10.384, 3.681, 15.102], [-7.29, 3.678, 15.076], [-2.578, 5.375, 16.66], [-11.963, 5.375, 16.75], [-8.806, 5.374, 16.763], [-5.694, 5.376, 16.671], [-2.579, 1.983, 16.664], [-11.963, 1.986, 16.749], [-8.807, 1.988, 16.764], [-5.692, 1.982, 16.675], [-4.142, 3.685, 18.357], [-1.007, 3.681, 18.4], [-10.375, 3.683, 18.479], [-7.258, 3.682, 18.436], [-4.141, 0.291, 18.36], [-1.012, 0.294, 18.401], [-10.375, 0.294, 18.482], [-7.252, 0.293, 18.439], [-5.713, 1.987, 20.11], [-2.578, 1.988, 20.059], [-11.936, 1.986, 20.139], [-8.815, 1.989, 20.195], [-5.713, 5.376, 20.112], [-2.579, 5.375, 20.059], [-11.936, 5.378, 20.135], [-8.814, 5.375, 20.192], [-7.274, 0.294, 21.893], [-4.169, 0.292, 21.778], [-0.975, 0.292, 21.788], [-10.372, 0.293, 21.903], [-7.272, 3.682, 21.89], [-4.162, 3.677, 21.774], [-0.981, 3.677, 21.784], [-10.374, 3.682, 21.9]]}}, {"contact_face": "(110)", "contact_strains_percent": [6.3, -6.1], "area_angstrom2": 84.8, "formula": "Cd36S46Ta66", "electron_barrier_eV": -0.06, "hole_barrier_eV": 2.22, "interface_energy_J_per_m2": -0.3, "k_mesh": [4, 4, 1], "largest_force_eV_per_angstrom": 0.028, "relaxation_settled": true, "thickest_mixed_layer_angstrom": 0.0, "contact_atoms": 66, "contact_atoms_over_3.6_angstrom_from_the_semiconductors": 44, "structure_from_the_learned_potential": {"lattice_angstrom": [[4.17, 6.778, 0.0], [-8.341, 6.778, 0.0], [3.48, -1.628, 36.459]], "species": ["Ta", "Ta", "Ta", "Ta", "Ta", "Ta", "Ta", "Ta", "Ta", "Ta", "Ta", "Ta", "Ta", "Ta", "Ta", "Ta", "Ta", "Ta", "Ta", "Ta", "Ta", "Ta", "S", "S", "S", "S", "S", "S", "S", "S", "Cd", "Cd", "Cd", "Cd", "Cd", "Cd", "S", "S", "S", "Cd", "S", "Cd", "S", "Cd", "S", "Cd", "S", "Cd", "S", "Cd", "S", "Cd", "S", "Cd", "S", "Cd", "S", "Cd", "S", "Cd", "S", "Cd", "S", "Cd", "S", "Cd", "S", "Cd", "S", "Cd", "S", "Cd", "S", "Cd", "S", "Cd", "S", "Cd", "S", "Cd", "S", "Cd", "S", "Cd", "S", "Cd", "S", "S", "S", "S", "Cd", "Cd", "Cd", "Cd", "Cd", "Cd", "S", "S", "S", "S", "S", "S", "S", "S", "Ta", "Ta", "Ta", "Ta", "Ta", "Ta", "Ta", "Ta", "Ta", "Ta", "Ta", "Ta", "Ta", "Ta", "Ta", "Ta", "Ta", "Ta", "Ta", "Ta", "Ta", "Ta", "Ta", "Ta", "Ta", "Ta", "Ta", "Ta", "Ta", "Ta", "Ta", "Ta", "Ta", "Ta", "Ta", "Ta", "Ta", "Ta", "Ta", "Ta", "Ta", "Ta", "Ta", "Ta"], "cartesian_positions_angstrom": [[-2.871, 3.689, -14.692], [2.058, 4.282, -14.687], [-3.626, 9.843, -14.672], [-0.96, 8.616, -14.66], [-0.59, 5.532, -14.657], [1.684, 7.37, -14.654], [-0.212, 2.434, -14.651], [-5.515, 4.937, -14.648], [-3.243, 6.782, -14.64], [-5.898, 7.987, -14.631], [-4.007, 12.911, -14.621], [-1.178, 10.167, -12.333], [-2.678, 2.145, -12.321], [-3.032, 5.241, -12.318], [-0.445, 3.973, -12.316], [1.873, 5.817, -12.312], [-3.854, 11.352, -12.306], [-6.098, 9.538, -12.295], [-3.41, 8.328, -12.252], [-0.726, 7.085, -12.245], [-5.688, 6.468, -12.214], [0.002, 0.9, -12.208], [-4.694, 4.958, -10.576], [0.172, 5.543, -10.565], [2.403, 7.457, -10.56], [-0.206, 8.799, -10.544], [0.502, 2.598, -10.529], [-2.45, 6.863, -10.548], [-7.458, 6.134, -10.51], [-5.116, 8.181, -10.49], [-2.117, 3.71, -9.946], [2.674, 4.288, -9.915], [-2.69, 9.971, -9.889], [-6.282, 6.65, -8.082], [2.153, 7.03, -7.876], [-2.102, 6.722, -7.906], [-2.212, 10.866, -7.647], [-2.103, 4.18, -7.574], [2.182, 4.461, -7.543], [-4.257, 3.303, -6.555], [-0.03, 7.558, -6.705], [-4.258, 9.961, -6.476], [-4.243, 7.46, -6.728], [0.098, 3.383, -6.605], [0.122, 0.863, -6.682], [0.0, 6.781, -4.214], [0.0, 4.226, -4.214], [-4.17, 6.781, -4.214], [-4.17, 4.226, -4.214], [0.0, 0.003, -4.214], [-4.17, 11.004, -4.214], [-2.085, 3.392, -3.01], [2.085, 7.615, -3.01], [-2.085, 10.169, -3.01], [-2.085, 7.615, -3.01], [2.085, 3.392, -3.01], [-6.256, 7.615, -3.01], [2.085, 6.781, -0.602], [2.085, 4.226, -0.602], [-2.085, 6.781, -0.602], [-2.085, 4.226, -0.602], [-6.256, 6.781, -0.602], [-2.085, 11.004, -0.602], [0.0, 3.392, 0.602], [0.0, 0.837, 0.602], [-4.17, 3.392, 0.602], [0.0, 7.615, 0.602], [-4.17, 10.169, 0.602], [-4.17, 7.615, 0.602], [0.0, 0.003, 3.01], [-4.17, 11.004, 3.01], [0.0, 6.781, 3.01], [0.0, 4.226, 3.01], [-4.17, 6.781, 3.01], [-4.17, 4.226, 3.01], [2.085, 3.392, 4.214], [-6.256, 7.615, 4.214], [-2.085, 3.392, 4.214], [2.085, 7.615, 4.214], [-2.085, 10.169, 4.214], [-2.085, 7.615, 4.214], [-6.133, 6.785, 6.606], [-1.988, 11.041, 6.672], [2.024, 6.692, 6.554], [2.041, 4.169, 6.704], [-2.159, 6.568, 6.473], [-2.176, 4.067, 6.734], [-4.05, 7.854, 7.55], [0.001, 0.804, 7.574], [-0.11, 7.461, 7.646], [-0.036, 3.344, 7.912], [-4.125, 10.422, 7.88], [-4.237, 3.243, 8.033], [-0.534, 6.568, 9.899], [-3.509, 7.658, 9.912], [0.059, 0.364, 9.947], [-2.946, 4.852, 10.493], [-1.104, 9.581, 10.51], [-3.786, 10.874, 10.512], [1.941, 5.436, 10.536], [-5.697, 6.019, 10.54], [-6.044, 8.942, 10.565], [-0.298, 3.518, 10.574], [1.61, 8.381, 10.563], [-4.711, 4.514, 12.204], [-2.066, 3.307, 12.221], [-5.501, 10.662, 12.23], [-2.832, 9.413, 12.24], [-0.138, 8.208, 12.29], [-2.374, 6.386, 12.318], [-3.192, 12.496, 12.305], [0.25, 5.154, 12.321], [2.552, 6.99, 12.319], [0.604, 2.047, 12.324], [-5.071, 7.578, 12.333], [-0.342, 9.759, 14.626], [-2.231, 4.836, 14.631], [-2.997, 10.958, 14.63], [-1.856, 1.756, 14.654], [-4.896, 6.031, 14.651], [-5.284, 9.129, 14.658], [2.692, 5.431, 14.656], [0.418, 3.597, 14.659], [-2.617, 7.907, 14.672], [-7.538, 7.273, 14.689], [0.045, 6.688, 14.693], [-5.08, 7.587, 17.034], [-5.46, 10.672, 17.038], [0.236, 5.132, 17.04], [-2.419, 6.359, 17.036], [-3.182, 12.51, 17.033], [2.508, 6.983, 17.03], [-0.15, 8.226, 17.036], [-2.81, 9.446, 17.034], [0.606, 2.053, 17.039], [-2.045, 3.291, 17.032], [-4.698, 4.51, 17.029], [-5.268, 9.13, 19.429], [2.699, 5.443, 19.421], [0.049, 6.673, 19.426], [-2.61, 7.894, 19.424], [-7.536, 7.282, 19.421], [-1.851, 1.751, 19.425], [-0.341, 9.76, 19.426], [-2.996, 10.984, 19.421], [0.422, 3.604, 19.424], [-2.232, 4.829, 19.431], [-4.885, 6.047, 19.43]]}, "structure_relaxed_in_r2scan": {"lattice_angstrom": [[4.17, 6.778, 0.0], [-8.341, 6.778, 0.0], [3.604, -1.618, 36.453]], "species": ["Ta", "Ta", "Ta", "Ta", "Ta", "Ta", "Ta", "Ta", "Ta", "Ta", "Ta", "Ta", "Ta", "Ta", "Ta", "Ta", "Ta", "Ta", "Ta", "Ta", "Ta", "Ta", "S", "S", "S", "S", "S", "S", "S", "S", "Cd", "Cd", "Cd", "Cd", "Cd", "Cd", "S", "S", "S", "Cd", "S", "Cd", "S", "Cd", "S", "Cd", "S", "Cd", "S", "Cd", "S", "Cd", "S", "Cd", "S", "Cd", "S", "Cd", "S", "Cd", "S", "Cd", "S", "Cd", "S", "Cd", "S", "Cd", "S", "Cd", "S", "Cd", "S", "Cd", "S", "Cd", "S", "Cd", "S", "Cd", "S", "Cd", "S", "Cd", "S", "Cd", "S", "S", "S", "S", "Cd", "Cd", "Cd", "Cd", "Cd", "Cd", "S", "S", "S", "S", "S", "S", "S", "S", "Ta", "Ta", "Ta", "Ta", "Ta", "Ta", "Ta", "Ta", "Ta", "Ta", "Ta", "Ta", "Ta", "Ta", "Ta", "Ta", "Ta", "Ta", "Ta", "Ta", "Ta", "Ta", "Ta", "Ta", "Ta", "Ta", "Ta", "Ta", "Ta", "Ta", "Ta", "Ta", "Ta", "Ta", "Ta", "Ta", "Ta", "Ta", "Ta", "Ta", "Ta", "Ta", "Ta", "Ta"], "cartesian_positions_angstrom": [[-2.937, 3.666, -14.711], [1.985, 4.263, -14.706], [-3.674, 9.833, -14.698], [-1.008, 8.605, -14.698], [-0.649, 5.522, -14.694], [1.636, 7.36, -14.693], [-0.263, 2.415, -14.688], [-5.565, 4.93, -14.69], [-3.29, 6.79, -14.681], [-5.959, 7.97, -14.672], [-4.053, 12.888, -14.668], [-1.142, 10.169, -12.356], [-2.654, 2.144, -12.329], [-2.99, 5.253, -12.33], [-0.408, 3.97, -12.336], [1.896, 5.812, -12.322], [-3.811, 11.335, -12.31], [-6.064, 9.53, -12.305], [-3.406, 8.346, -12.243], [-0.72, 7.078, -12.286], [-5.669, 6.474, -12.254], [0.005, 0.89, -12.246], [-4.658, 4.956, -10.599], [0.22, 5.541, -10.578], [2.449, 7.459, -10.562], [-0.177, 8.796, -10.566], [0.55, 2.587, -10.554], [-2.398, 6.87, -10.563], [-7.408, 6.143, -10.547], [-5.083, 8.139, -10.495], [-2.083, 3.721, -9.926], [2.727, 4.274, -9.89], [-2.657, 9.997, -9.851], [-6.304, 6.71, -8.11], [2.131, 7.046, -7.913], [-2.113, 6.746, -7.926], [-2.191, 10.927, -7.599], [-2.093, 4.212, -7.538], [2.188, 4.484, -7.508], [-4.243, 3.311, -6.565], [-0.037, 7.568, -6.69], [-4.235, 9.982, -6.487], [-4.249, 7.481, -6.716], [0.11, 3.389, -6.617], [0.098, 0.871, -6.675], [0.0, 6.781, -4.214], [0.0, 4.226, -4.214], [-4.17, 6.781, -4.214], [-4.17, 4.226, -4.214], [0.0, 0.003, -4.214], [-4.17, 11.004, -4.214], [-2.085, 3.392, -3.01], [2.085, 7.615, -3.01], [-2.085, 10.169, -3.01], [-2.085, 7.615, -3.01], [2.085, 3.392, -3.01], [-6.256, 7.615, -3.01], [2.085, 6.781, -0.602], [2.085, 4.226, -0.602], [-2.085, 6.781, -0.602], [-2.085, 4.226, -0.602], [-6.256, 6.781, -0.602], [-2.085, 11.004, -0.602], [0.0, 3.392, 0.602], [0.0, 0.837, 0.602], [-4.17, 3.392, 0.602], [0.0, 7.615, 0.602], [-4.17, 10.169, 0.602], [-4.17, 7.615, 0.602], [0.0, 0.003, 3.01], [-4.17, 11.004, 3.01], [0.0, 6.781, 3.01], [0.0, 4.226, 3.01], [-4.17, 6.781, 3.01], [-4.17, 4.226, 3.01], [2.085, 3.392, 4.214], [-6.256, 7.615, 4.214], [-2.085, 3.392, 4.214], [2.085, 7.615, 4.214], [-2.085, 10.169, 4.214], [-2.085, 7.615, 4.214], [-6.157, 6.777, 6.621], [-1.999, 11.034, 6.673], [2.013, 6.698, 6.568], [2.03, 4.176, 6.691], [-2.175, 6.572, 6.479], [-2.188, 4.074, 6.726], [-4.075, 7.871, 7.507], [-0.016, 0.84, 7.545], [-0.127, 7.478, 7.611], [-0.046, 3.377, 7.954], [-4.141, 10.435, 7.908], [-4.241, 3.256, 8.088], [-0.597, 6.598, 9.882], [-3.55, 7.642, 9.89], [-0.002, 0.355, 9.935], [-3.017, 4.828, 10.552], [-1.159, 9.609, 10.527], [-3.86, 10.865, 10.543], [1.866, 5.425, 10.566], [-5.75, 6.008, 10.577], [-6.091, 8.941, 10.593], [-0.364, 3.504, 10.599], [1.543, 8.389, 10.597], [-4.753, 4.492, 12.259], [-2.088, 3.305, 12.278], [-5.531, 10.659, 12.285], [-2.86, 9.388, 12.243], [-0.19, 8.211, 12.316], [-2.433, 6.396, 12.331], [-3.254, 12.483, 12.323], [0.201, 5.158, 12.338], [2.497, 6.985, 12.349], [0.562, 2.033, 12.346], [-5.119, 7.565, 12.361], [-0.299, 9.77, 14.682], [-2.205, 4.854, 14.691], [-2.969, 10.945, 14.681], [-1.825, 1.764, 14.703], [-4.864, 6.031, 14.699], [-5.254, 9.129, 14.701], [2.73, 5.431, 14.702], [0.445, 3.597, 14.707], [-2.586, 7.91, 14.706], [-7.495, 7.283, 14.718], [0.097, 6.696, 14.723], [-5.039, 7.587, 17.039], [-5.41, 10.665, 17.059], [0.287, 5.132, 17.053], [-2.372, 6.372, 17.046], [-3.139, 12.509, 17.032], [2.562, 6.987, 17.028], [-0.097, 8.228, 17.034], [-2.759, 9.439, 17.049], [0.652, 2.056, 17.046], [-2.002, 3.293, 17.046], [-4.659, 4.512, 17.051], [-5.223, 9.125, 19.434], [2.75, 5.445, 19.403], [0.099, 6.679, 19.413], [-2.56, 7.894, 19.43], [-7.486, 7.276, 19.416], [-1.794, 1.75, 19.423], [-0.287, 9.751, 19.42], [-2.946, 10.983, 19.41], [0.48, 3.603, 19.427], [-2.169, 4.832, 19.414], [-4.827, 6.046, 19.421]]}}, {"contact_face": "(110)", "contact_strains_percent": [6.3, -6.1], "area_angstrom2": 84.8, "formula": "Cd35S43Ta66", "electron_barrier_eV": -0.06, "hole_barrier_eV": 2.23, "interface_energy_J_per_m2": -0.17, "rough_electron_barriers_at_the_semiconductors_upper_and_lower_faces_from_the_field_in_its_middle_eV": [0.29, -0.41], "depth_of_the_deepest_atom_whose_bonding_differs_from_the_bulks_angstrom": 3.6, "k_mesh": [4, 2, 1], "largest_force_eV_per_angstrom": 0.059, "relaxation_settled": true, "thickest_mixed_layer_angstrom": 0.0, "contact_atoms": 66, "contact_atoms_over_3.6_angstrom_from_the_semiconductors": 44, "structure_from_the_learned_potential": {"lattice_angstrom": [[0.0, 6.778, 0.0], [-12.511, 0.0, 0.0], [3.986, -0.355, 36.336]], "species": ["Ta", "Ta", "Ta", "Ta", "Ta", "Ta", "Ta", "Ta", "Ta", "Ta", "Ta", "Ta", "Ta", "Ta", "Ta", "Ta", "Ta", "Ta", "Ta", "Ta", "Ta", "Ta", "S", "S", "S", "S", "S", "S", "S", "Cd", "Cd", "Cd", "Cd", "Cd", "Cd", "S", "S", "S", "Cd", "S", "Cd", "S", "Cd", "S", "Cd", "S", "Cd", "S", "Cd", "S", "Cd", "S", "Cd", "S", "Cd", "S", "Cd", "S", "Cd", "S", "Cd", "S", "Cd", "S", "Cd", "S", "Cd", "S", "Cd", "S", "Cd", "S", "Cd", "S", "Cd", "S", "Cd", "S", "Cd", "S", "Cd", "S", "Cd", "S", "Cd", "S", "S", "S", "S", "Cd", "Cd", "Cd", "Cd", "Cd", "S", "S", "S", "S", "S", "S", "Ta", "Ta", "Ta", "Ta", "Ta", "Ta", "Ta", "Ta", "Ta", "Ta", "Ta", "Ta", "Ta", "Ta", "Ta", "Ta", "Ta", "Ta", "Ta", "Ta", "Ta", "Ta", "Ta", "Ta", "Ta", "Ta", "Ta", "Ta", "Ta", "Ta", "Ta", "Ta", "Ta", "Ta", "Ta", "Ta", "Ta", "Ta", "Ta", "Ta", "Ta", "Ta", "Ta", "Ta"], "cartesian_positions_angstrom": [[-0.666, 4.452, -14.78], [-9.721, 3.847, -14.766], [-4.065, 5.081, -14.743], [-7.484, 5.712, -14.716], [-6.338, 3.223, -14.699], [-2.937, 2.587, -14.693], [-12.023, 1.974, -14.681], [-10.895, 6.318, -14.686], [-8.603, 1.385, -14.632], [-5.204, 0.772, -14.627], [-1.789, 0.152, -14.633], [-11.494, 4.089, -12.63], [-2.379, 4.715, -12.508], [-5.797, 5.349, -12.47], [-8.025, 3.598, -12.433], [-4.608, 2.936, -12.399], [-1.217, 2.3, -12.402], [-9.292, 5.983, -12.379], [-10.236, 1.733, -12.286], [-6.889, 1.084, -12.224], [-0.088, 6.602, -12.23], [-3.485, 0.441, -12.209], [-0.558, 4.402, -10.822], [-4.059, 5.162, -10.722], [-7.508, 5.853, -10.693], [-10.825, 0.116, -10.516], [-8.396, 2.096, -10.46], [-1.668, 0.713, -10.439], [-5.022, 1.375, -10.387], [-10.249, 3.998, -10.101], [-6.298, 3.596, -9.918], [-2.72, 2.988, -9.826], [-10.438, 0.062, -7.916], [-6.246, 0.007, -7.942], [-2.04, -0.133, -7.917], [-2.156, 4.11, -7.706], [-10.437, 4.261, -7.684], [-6.246, 4.244, -7.588], [-8.38, 3.33, -6.554], [-8.331, 0.8, -6.723], [-4.196, 3.246, -6.483], [-4.131, 0.732, -6.72], [-12.531, 3.324, -6.574], [-12.527, 0.786, -6.679], [-4.17, 0.003, -4.214], [-4.17, 4.226, -4.214], [-12.511, 0.003, -4.214], [-12.511, 4.226, -4.214], [-8.341, 0.003, -4.214], [-8.341, 4.226, -4.214], [-6.256, 3.392, -3.01], [-6.256, 0.837, -3.01], [-2.085, 3.392, -3.01], [-2.085, 0.837, -3.01], [-10.426, 3.392, -3.01], [-10.426, 0.837, -3.01], [-2.085, 0.003, -0.602], [-2.085, 4.226, -0.602], [-10.426, 0.003, -0.602], [-10.426, 4.226, -0.602], [-6.256, 0.003, -0.602], [-6.256, 4.226, -0.602], [-4.17, 3.392, 0.602], [-4.17, 0.837, 0.602], [-12.511, 3.392, 0.602], [-12.511, 0.837, 0.602], [-8.341, 3.392, 0.602], [-8.341, 0.837, 0.602], [-12.511, 0.003, 3.01], [-12.511, 4.226, 3.01], [-8.341, 0.003, 3.01], [-8.341, 4.226, 3.01], [-4.17, 0.003, 3.01], [-4.17, 4.226, 3.01], [-2.085, 3.392, 4.214], [-2.085, 0.837, 4.214], [-10.426, 3.392, 4.214], [-10.426, 0.837, 4.214], [-6.256, 3.392, 4.214], [-6.256, 0.837, 4.214], [-10.421, -0.13, 6.508], [-10.398, 4.126, 6.744], [-6.154, 0.004, 6.604], [-6.178, 4.222, 6.647], [-2.282, -0.033, 6.592], [-2.09, 4.186, 6.66], [-8.36, 0.879, 7.605], [-12.537, 0.704, 7.61], [-4.21, 0.769, 7.879], [-0.049, 3.25, 7.775], [-4.139, 3.243, 7.849], [-8.21, 3.43, 7.868], [-9.004, 0.36, 9.891], [-12.051, 0.317, 9.963], [-4.011, 3.857, 10.438], [-0.673, 2.957, 10.499], [-7.513, 4.214, 10.477], [-10.726, 4.634, 10.601], [-6.324, 1.131, 10.672], [-2.948, 0.514, 10.758], [-2.447, 2.84, 12.168], [-5.78, 3.472, 12.152], [-11.409, 2.316, 12.22], [-0.103, 4.724, 12.243], [-6.932, 5.963, 12.285], [-8.061, 1.645, 12.353], [-3.468, 5.337, 12.305], [-10.351, 6.606, 12.334], [-9.143, 4.132, 12.341], [-4.666, 0.975, 12.43], [-1.19, 0.412, 12.4], [-0.629, 2.582, 14.544], [-4.078, 3.19, 14.55], [-5.213, 5.637, 14.591], [-1.781, 5.015, 14.587], [-6.377, 1.328, 14.633], [-9.759, 1.967, 14.616], [-7.452, 3.81, 14.599], [-8.624, 6.263, 14.622], [-10.907, 4.428, 14.612], [-12.015, 0.116, 14.628], [-2.896, 0.716, 14.654], [-0.088, 4.722, 16.938], [-1.214, 0.417, 16.967], [-3.49, 5.336, 16.935], [-2.356, 2.875, 16.925], [-4.629, 1.025, 16.966], [-6.908, 5.952, 16.951], [-5.761, 3.492, 16.929], [-8.046, 1.642, 16.957], [-10.322, 6.579, 16.961], [-9.184, 4.108, 16.946], [-11.461, 2.263, 16.943], [-1.785, 5.034, 19.284], [-2.923, 0.718, 19.327], [-5.192, 5.651, 19.294], [-4.053, 3.18, 19.282], [-6.332, 1.328, 19.316], [-8.609, 6.269, 19.318], [-7.47, 3.798, 19.262], [-9.756, 1.94, 19.302], [-12.027, 0.105, 19.326], [-10.888, 4.418, 19.278], [-0.658, 2.56, 19.299]]}, "structure_relaxed_in_r2scan": {"lattice_angstrom": [[0.0, 6.778, 0.0], [-12.511, 0.0, 0.0], [3.973, -0.363, 36.408]], "species": ["Ta", "Ta", "Ta", "Ta", "Ta", "Ta", "Ta", "Ta", "Ta", "Ta", "Ta", "Ta", "Ta", "Ta", "Ta", "Ta", "Ta", "Ta", "Ta", "Ta", "Ta", "Ta", "S", "S", "S", "S", "S", "S", "S", "Cd", "Cd", "Cd", "Cd", "Cd", "Cd", "S", "S", "S", "Cd", "S", "Cd", "S", "Cd", "S", "Cd", "S", "Cd", "S", "Cd", "S", "Cd", "S", "Cd", "S", "Cd", "S", "Cd", "S", "Cd", "S", "Cd", "S", "Cd", "S", "Cd", "S", "Cd", "S", "Cd", "S", "Cd", "S", "Cd", "S", "Cd", "S", "Cd", "S", "Cd", "S", "Cd", "S", "Cd", "S", "Cd", "S", "S", "S", "S", "Cd", "Cd", "Cd", "Cd", "Cd", "S", "S", "S", "S", "S", "S", "Ta", "Ta", "Ta", "Ta", "Ta", "Ta", "Ta", "Ta", "Ta", "Ta", "Ta", "Ta", "Ta", "Ta", "Ta", "Ta", "Ta", "Ta", "Ta", "Ta", "Ta", "Ta", "Ta", "Ta", "Ta", "Ta", "Ta", "Ta", "Ta", "Ta", "Ta", "Ta", "Ta", "Ta", "Ta", "Ta", "Ta", "Ta", "Ta", "Ta", "Ta", "Ta", "Ta", "Ta"], "cartesian_positions_angstrom": [[-0.687, 4.448, -14.793], [-9.739, 3.843, -14.777], [-4.066, 5.089, -14.75], [-7.487, 5.713, -14.728], [-6.343, 3.222, -14.723], [-2.945, 2.579, -14.728], [-12.025, 1.98, -14.723], [-10.899, 6.319, -14.71], [-8.598, 1.385, -14.67], [-5.203, 0.766, -14.658], [-1.78, 0.146, -14.667], [-11.487, 4.087, -12.61], [-2.38, 4.731, -12.479], [-5.79, 5.369, -12.46], [-8.026, 3.63, -12.408], [-4.611, 2.96, -12.369], [-1.224, 2.321, -12.395], [-9.342, 5.996, -12.373], [-10.224, 1.759, -12.29], [-6.881, 1.111, -12.248], [-0.093, 6.622, -12.25], [-3.488, 0.466, -12.242], [-0.554, 4.42, -10.803], [-4.079, 5.186, -10.711], [-7.548, 5.838, -10.713], [-10.838, 0.148, -10.512], [-8.4, 2.072, -10.469], [-1.665, 0.704, -10.457], [-5.063, 1.32, -10.403], [-10.229, 3.978, -10.086], [-6.29, 3.582, -9.928], [-2.724, 3.011, -9.862], [-10.426, 0.063, -7.906], [-6.22, 0.042, -8.033], [-2.052, -0.109, -7.956], [-2.156, 4.135, -7.69], [-10.437, 4.266, -7.654], [-6.248, 4.283, -7.577], [-8.363, 3.328, -6.571], [-8.302, 0.801, -6.714], [-4.199, 3.265, -6.508], [-4.135, 0.749, -6.703], [-12.547, 3.321, -6.59], [-12.53, 0.786, -6.668], [-4.17, 0.003, -4.214], [-4.17, 4.226, -4.214], [-12.511, 0.003, -4.214], [-12.511, 4.226, -4.214], [-8.341, 0.003, -4.214], [-8.341, 4.226, -4.214], [-6.256, 3.392, -3.01], [-6.256, 0.837, -3.01], [-2.085, 3.392, -3.01], [-2.085, 0.837, -3.01], [-10.426, 3.392, -3.01], [-10.426, 0.837, -3.01], [-2.085, 0.003, -0.602], [-2.085, 4.226, -0.602], [-10.426, 0.003, -0.602], [-10.426, 4.226, -0.602], [-6.256, 0.003, -0.602], [-6.256, 4.226, -0.602], [-4.17, 3.392, 0.602], [-4.17, 0.837, 0.602], [-12.511, 3.392, 0.602], [-12.511, 0.837, 0.602], [-8.341, 3.392, 0.602], [-8.341, 0.837, 0.602], [-12.511, 0.003, 3.01], [-12.511, 4.226, 3.01], [-8.341, 0.003, 3.01], [-8.341, 4.226, 3.01], [-4.17, 0.003, 3.01], [-4.17, 4.226, 3.01], [-2.085, 3.392, 4.214], [-2.085, 0.837, 4.214], [-10.426, 3.392, 4.214], [-10.426, 0.837, 4.214], [-6.256, 3.392, 4.214], [-6.256, 0.837, 4.214], [-10.439, -0.124, 6.518], [-10.409, 4.134, 6.724], [-6.185, 0.01, 6.622], [-6.195, 4.234, 6.628], [-2.271, -0.03, 6.613], [-2.078, 4.197, 6.651], [-8.385, 0.903, 7.582], [-12.538, 0.73, 7.605], [-4.222, 0.787, 7.849], [-0.048, 3.272, 7.834], [-4.149, 3.264, 7.842], [-8.22, 3.456, 7.909], [-8.92, 0.3, 9.9], [-12.025, 0.296, 9.971], [-3.98, 3.856, 10.439], [-0.669, 2.938, 10.535], [-7.474, 4.333, 10.425], [-10.724, 4.654, 10.59], [-6.326, 1.232, 10.668], [-2.935, 0.474, 10.72], [-2.472, 2.862, 12.206], [-5.782, 3.499, 12.162], [-11.404, 2.293, 12.251], [-0.085, 4.738, 12.272], [-6.936, 5.992, 12.283], [-8.088, 1.637, 12.372], [-3.476, 5.354, 12.311], [-10.328, 6.606, 12.327], [-9.111, 4.111, 12.316], [-4.643, 0.998, 12.4], [-1.172, 0.412, 12.386], [-0.64, 2.574, 14.599], [-4.079, 3.2, 14.59], [-5.212, 5.656, 14.645], [-1.774, 5.016, 14.635], [-6.362, 1.335, 14.666], [-9.751, 1.971, 14.636], [-7.437, 3.804, 14.616], [-8.637, 6.256, 14.664], [-10.91, 4.417, 14.636], [-12.022, 0.116, 14.634], [-2.92, 0.72, 14.67], [-0.119, 4.708, 16.965], [-1.206, 0.408, 16.986], [-3.482, 5.337, 16.978], [-2.369, 2.866, 16.947], [-4.648, 1.014, 16.989], [-6.911, 5.941, 16.99], [-5.758, 3.488, 16.947], [-8.062, 1.628, 16.971], [-10.347, 6.561, 16.979], [-9.178, 4.107, 16.957], [-11.445, 2.252, 16.967], [-1.794, 5.019, 19.346], [-2.936, 0.71, 19.378], [-5.206, 5.633, 19.36], [-4.06, 3.173, 19.33], [-6.341, 1.317, 19.363], [-8.621, 6.256, 19.377], [-7.482, 3.78, 19.315], [-9.767, 1.934, 19.333], [-12.039, 0.097, 19.369], [-10.914, 4.4, 19.331], [-0.666, 2.543, 19.353]]}}], "notes_on_the_results": {"notes": ["in cells 1, 2 and 3 the two interfaces together are rich in the semiconductor's anions, as the search could choose among a face's endings and add atoms; a real contact with fewer to draw on could have another barrier", "at electron barriers under 0.18 eV the Fermi level is inside r²SCAN's own conduction band, whose electrons may hold the barrier up", "a negative interface energy may mean that the two crystals gain by reacting, or may come from where a free chemical potential was put in its range. The barrier is that of the arrangements found, and another search could give a different one", "the search could add or remove atoms at the chemical potentials given, as if from a reservoir, and the interface energy includes what that gained; had the two crystals been their only source, with pure elements left over, the same cells would give 0.42 J/m², or less if those elements reacted in turn", "the calculated gap is 0.2 to 0.4 eV narrower than the measured one"]}, "run_times": ["structure search with the learned potential PET-MAD, 4 runs (100 to 148 atoms): 544 to 902 s each on 16 vCPUs (AMD EPYC).", "r²SCAN relaxation in our DFT code, 3 runs (144 to 148 atoms): 242 to 371 s each on 16 vCPUs (AMD EPYC).", "r²SCAN single point in our DFT code (146 atoms): 934 s on 16 vCPUs (Intel Xeon).", "r²SCAN single point in our DFT code, 2 runs (144 to 148 atoms): 232 to 367 s each on 16 vCPUs (AMD EPYC, Intel Xeon)."]}